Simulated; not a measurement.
{"formula": "Li3Cu3MnO8", "space_group": "R-3m", "property": "magnetic ground state among collinear orders", "method": {"name": "r²SCAN", "program": "dft", "known_error": "On insulators without a U in our tests, it told rightly whether a magnet has a net moment or is an antiferromagnet in 124 of 135, missed measured ordered moments by 0.4 μB on average, and gave an order to 9 of 22 that really have none. Its competing phases and elements may have used any of our builds. Put on one zero, their energies agreed within 0.13 meV per atom in nine of ten, but about one magnetic run in fifty ended in another state."}, "notes": ["The moments are spins alone, and a site's is that within a sphere whose radius is about 0.4 of its atom's shortest bond.", "A label such as O1 counts that element's sites, in the structure's order."], "caution": "Some of these results are doubtful; see the notes after them.", "values": {"magnetic_order": "antiferromagnetic", "kind_of_order_is_decided_in_this_method": true, "net_moment_μB_per_formula_unit": 0.0, "site_moments_μB": {"Cu": [1.0, -1.0], "Mn": [2.5, -2.5], "O1": [0.43, -0.43], "O2": [0.29, -0.29]}, "list_of_orders": [{"order": "the ground state's order (spins opposed in none of the Cu–Cu pairs at 2.87 Å, all of the Cu–Mn pairs at 2.87 Å and all of the Cu–Cu pairs at 5.09 Å)", "energy_meV_per_magnetic_atom": -59}, {"order": "Cu opposed to Mn (spins opposed in none of the Cu–Cu pairs at 2.87 Å, all of the Cu–Mn pairs at 2.87 Å and none of the Cu–Cu pairs at 5.09 Å)", "energy_meV_per_magnetic_atom": -54}, {"order": "spins opposed in 2/3 of the Cu–Cu pairs at 2.87 Å, 2/3 of the Cu–Mn pairs at 2.87 Å and 1/3 of the Cu–Cu pairs at 5.09 Å", "energy_meV_per_magnetic_atom": -7.4}, {"order": "parallel spins", "energy_meV_per_magnetic_atom": 0}]}, "structure": {"cell": {"a": 5.76, "c": 14.331}, "sites": [["Li", "9d", 0.5, 0, 0.5], ["Cu", "9e", 0.5, 0, 0], ["Mn", "3a", 0, 0, 0], ["O", "6c", 0, 0, 0.2584], ["O", "18h", 0.1577, 0.8423, 0.0723]], "relaxed_in": "r²SCAN", "starting_structure": "a calculated one from the Alexandria database"}, "ground_state": {"method": "r²SCAN", "program": "dft", "energy_above_hull_meV_per_atom": 39}, "notes_on_the_results": {"notes": ["By their coarse meshes of k-points, the list's energies can be several meV off.", "Spins are opposed in all of the Cu–Mn pairs at 2.88 Å.", "This is the lowest state found from ten collinear starts. The list's distances and energies, per Cu or Mn atom, are from rougher runs with fewer k-points, on the structure relaxed from parallel spins. With the two compared states relaxed and with the full k-points, this state lies 61 meV per Cu or Mn atom below parallel spins. The list leaves out further states, from −6.6 up.", "Without a U, the gap in r²SCAN of a compound with moments on an open d shell can be several times too narrow."]}}